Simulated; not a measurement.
{"formula": "Li2IrO3", "space_group": "C2/m", "property": "the electronic and static permittivities, Born charges and optical vibrations at Γ", "method": {"name": "the dielectric response, starting from the crystal as relaxed in HSE06", "program": "our DFT code", "run_in": "HSE06", "as_run": ["Our DFT code calculated the response to a field and the vibrations at Γ by perturbation theory in HSE06, for the relaxed crystal, in its magnetic order and averaged over that order's domains. The force constants come from a coarser k-mesh than usual, on which soft polar vibrations come out too soft."], "by_quantity": ["birefringence: HSE06, of the electrons alone, at long wavelengths; in size", "refractive index: HSE06, of the electrons alone, at long wavelengths"], "in_general": "Perturbation theory gives the electronic permittivity and, except in most magnets, the Born charges. Where it can't take the ground state's functional, another stands in. Harmonic vibrations give the ions' part. Against measurements, r²SCAN's electronic permittivity was typically 5% off (HSE06's 2%), at worst 31% high or 66% low, and the top frequency 3%. Across 120 crystals, r²SCAN's static permittivity was typically 4% off below 20, and 21% above. Our DFT code gives the electrons' response and force constants. A repeat uses VASP. Our own scripts take slopes where runs give only forces or Berry phases, impose symmetry and sum rules, find the modes, and apply Gonze and Lee's formulas."}, "caution": "Some of these results are doubtful; see the notes after them.", "values": {"electronic_permittivity": 6.2, "static_permittivity": 19.7, "refractive_index": 2.491, "birefringence": 0.832, "lowest_optical_vibration_at_Γ_in_cm⁻¹": 140, "highest_vibration_at_Γ_without_the_longitudinal_shift_in_cm⁻¹": 626, "highest_vibration_at_Γ_with_the_longitudinal_shift_in_cm⁻¹": 679}, "structure": {"cell": {"a": 5.178, "b": 8.794, "c": 5.116, "beta": 110.29}, "sites": [["Li", "2a", 0, 0, 0], ["Li", "2d", 0, 0.5, 0.5], ["Li", "4g", 0, 0.341, 0], ["Ir", "4h", 0, 0.1663, 0.5], ["O", "4i", 0.2366, 0, 0.7382], ["O", "8j", 0.2486, 0.1739, 0.2709]], "relaxed_in": "HSE06", "starting_structure": "a calculated one from the Open Quantum Materials Database"}, "notes_on_the_results": {"notes": ["Our DFT code calculated the response to a field and the vibrations at Γ by perturbation theory in HSE06, for the relaxed crystal, in its magnetic order and averaged over that order's domains. The force constants come from a coarser k-mesh than usual, on which soft polar vibrations come out too soft.", "Electronic permittivity ε∞, with the ions held: 7.63 along b, and from 3.72 to 7.26 in the plane of a and c, with a mean of 6.20. Well below the gap and above the vibrations, the mean gives a refractive index of 2.491, and the birefringence is 0.832.", "Born charges in e, as means over directions: Li1 +1.35 (principal values +0.85, +1.50 and +1.69), Li2 +1.06 (principal values +0.45, +1.33 and +1.42), Li3 +1.30 (principal values +0.93, +1.27 and +1.69), Ir +3.52 (principal values +1.97, +4.29 and +4.32), O1 −1.96 (principal values −2.79, −2.20 and −0.90), O2 −2.03 (principal values −3.04, −2.04 and −1.01).", "Static permittivity, with the ions free and the cell held: 19.5 along b, and from 13.4 to 26.2 in the plane of a and c, with a mean of 19.7. Of the 13.5 that the ions add to the mean, 4.66 comes from the vibration at 140 cm⁻¹ (kinetic energy 95% Li), 2.12 from that at 197 cm⁻¹ (95% Li) and 1.10 from that at 211 cm⁻¹ (89% Li). The polar vibrations' mean frequency, weighted by what each adds and taken over inverse squares, is 196 cm⁻¹.", "Optical vibrations at Γ, without the longitudinal shift, run from 140 to 626 cm⁻¹, and number 33. The lowest one's kinetic energy is 95% Li, and the highest one's 100% O. With the field that a long polar wave brings, the highest frequency in any direction is 679 cm⁻¹, and that vibration's kinetic energy is 74% O and 18% Li."]}, "run_times": {"this_calculation": ["Our DFT code, HSE06 DFPT Γ-point phonons with their ground state (24 atoms, 24 k-points, spin-polarised): 2.6 h on 32 vCPUs (Intel Xeon).", "Our DFT code, HSE06 single point (24 atoms, 50 k-points, spin-polarised): 94 s on 16 vCPUs (Intel Xeon).", "Our DFT code, HSE06 DFPT permittivity and Born charges with their ground state (24 atoms, 50 k-points, spin-polarised): 32 min on 32 vCPUs (AMD EPYC).", "Together these used 101 vCPU-hours."]}}